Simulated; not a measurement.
{"formula": "Mn2RuZnN", "space_group": "P4/mmm", "property": "altermagnetism and spin splitting", "method": {"name": "r²SCAN", "program": "dft", "known_error": "Its classing of a given order agreed with a second analysis for all 137 antiferromagnets in our tests, so it is as sure as the calculated order and structure."}, "notes": ["In the calculated order, spins are opposed in all of the Mn–Mn pairs at 2.75 Å and in none at 3.89 Å. The real crystal's pattern can be another.", "The remaining notes are on the crystal's structure and ground state.", "r²SCAN can give a metal moments that are too large, or that the real one lacks, and can choose the wrong order.", "r²SCAN's large moments on Mn made several metals' volumes over 5% too large in our tests."], "values": {"is_altermagnet": false, "largest_spin_moment_within_a_sphere_μB": 3.01, "best_other_order_less_best_altermagnet_meV_per_magnetic_atom": -88}, "structure": {"cell": {"a": 3.892, "c": 4.046}, "sites": [["Mn", "2e", 0, 0.5, 0.5], ["Ru", "1a", 0, 0, 0], ["Zn", "1c", 0.5, 0.5, 0], ["N", "1b", 0, 0, 0.5]], "relaxed_in": "r²SCAN", "starting_structure": "a calculated one from the Alexandria database"}, "ground_state": {"method": "r²SCAN", "program": "dft", "energy_above_hull_meV_per_atom": 78, "magnetic_order": "antiferromagnetic"}, "notes_on_the_results": {"notes": ["It isn't an altermagnet, since a translation takes one spin's atoms to the other's, which makes the two spins' bands the same at every k-point. Of the orders that were searched, the best altermagnet lies 88 meV per Mn higher. That compares the best order of each sort on the structure and k-points of the search's rougher runs, and so leaves out what each gains by relaxing."]}}